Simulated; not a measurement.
{"formula": "Y5Sn3", "space_group": "P6_3/mcm", "property": "relaxed structure and ground state", "method": {"name": "PBEsol", "program": "VASP 6.6.1", "in_general": "The crystal is relaxed with density functional theory in VASP, a plane-wave PAW code, using PBEsol, a GGA functional, with spin. DFT starts from a learned potential's guess (PET-MAD or PET-OMat) where that lies near the starting structure, and from the starting structure too where the guess goes far. A few collinear magnetic orders are tried wherever a moment survives, and the relaxation keeps the starting symmetry unless such an order lowers it. All this is at 0 K, for perfectly ordered crystals, without zero-point energy, spin–orbit coupling, a Hubbard U or long-range dispersion forces. VASP gives the energies, forces and stresses, and our own optimiser moves the atoms and the cell, with the stress corrected for the finite cutoff."}, "structure": {"cell": {"a": 8.868, "c": 6.477}, "sites": [["Y", "4d", "1/3", "2/3", 0], ["Y", "6g", 0.2403, 0, 0.25], ["Sn", "6g", 0.6051, 0, 0.25]], "relaxed_in": "PBEsol", "starting_structure": "a measured one from the Crystallography Open Database", "before_relaxation": {"space_group": "P6_3/mcm", "cell": {"a": 8.902, "c": 6.536}, "sites": [["Y", "4d", "1/3", "2/3", 0], ["Y", "6g", 0.25, 0, 0.25], ["Sn", "6g", 0.61, 0, 0.25]]}}, "values": {"volume_Å3_per_atom": 27.57, "density_g_per_cm3": 6.03, "formation_energy_eV_per_atom": -0.824, "band_gap_eV": 0.0, "magnetic_order": "none"}, "measured": ["Measured at an unlisted temperature: a = 8.902 Å and c = 6.536 Å (Acta Chemica Scandinavica 18, 2394, 1964; COD 1527516). The relaxed volume is 1.7% smaller. In the measured cell, the relaxed fractional coordinates put every atom within 0.09 Å of its measured place."], "notes_on_the_results": {"notes": ["Relaxed Y₅Sn₃: space group P6_3/mcm, 16 atoms in the primitive cell, 27.57 Å³ per atom, 6.03 g/cm³", "Neighbours: Y1 has 6 Sn at 3.17 Å and 8 Y (2 at 3.24 and 6 at 3.80 Å). Y2 has 5 Sn (2 at 3.06, 1 at 3.23 and 2 at 3.52 Å) and 10 Y (2 at 3.69, 4 at 3.80 and 4 at 3.88 Å). Sn has 9 Y at 3.06 to 3.52 Å. The shortest Sn–Sn distance is 3.74 Å.", "Formation energy: −0.824 eV per atom, from hcp Y (space group P6_3/mmc) and white Sn (space group I4_1/amd; PBEsol puts this form 30 meV per atom lower than grey Sn).", "Magnetism: no moments. No lower state came from starting with parallel spins.", "Band gap (PBEsol): none, so it is a metal. The density of states at the Fermi level, averaged over about 0.1 eV, is 0.58 per eV per atom."]}, "run_times": {"this_calculation": ["VASP, PBEsol single point, 4 runs (16 atoms): from 53 s (12 k-points, spin-polarised, light settings) to 3.5 min (150 k-points) on 32 vCPUs, summing to 7.3 min.", "The learned potential PET-OMat, finite-difference Hessian to precondition DFT's relaxation (16 atoms): 9 s on 4 vCPUs (AMD EPYC).", "VASP, PBEsol relaxation (16 atoms, 80 k-points, 4 steps): 6.0 min on 32 vCPUs (AMD EPYC).", "VASP, PBEsol single point with band energies (16 atoms, 150 k-points, bands at 35 k-points): 4.3 min on 32 vCPUs (Intel Xeon).", "Together these used 9.4 vCPU-hours."]}}